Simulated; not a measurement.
{"formula": "AgBiOSe", "space_group": "Pca2_1", "property": "band gap", "method": {"name": "HSE06, without phonons or spin–orbit coupling, but for the values that name the coupling", "program": "dft", "known_error": "In our tests on 56 compounds of Tl, Pb or Bi, HSE06 without spin–orbit coupling missed the measured gap by 0.5 eV on average, and was usually too wide."}, "notes": ["HSE06's band edges were sought on its k-mesh, at points where the ground state's bands lie at or near their edges, and where its own levels pointed to a narrower gap. So a place that symmetry doesn't fix is usually taken from those bands, and is only rough.", "The change that spin–orbit coupling makes to the gap is from HSE06 made self-consistent with it.", "In our tests on 16 gaps under 4 eV, HSE06 with the coupling was 0.2 eV narrower than measured on average, and it can be 1 eV narrower in an ionic crystal.", "Coordinates of k are in the reciprocal axes of the conventional cell."], "values": {"band_gap_eV": 1.42, "gap_type": "indirect", "valence_top_at": "near k = (0.4, 0, 0)", "conduction_bottom_at": "zone-boundary point k = (0, 0.5, 0)", "least_direct_gap_eV": 1.71, "least_direct_gap_at": "zone-boundary point k = (0, 0.5, 0)", "band_gap_with_spin_orbit_eV": 1.13, "least_direct_gap_with_spin_orbit_eV": 1.37}, "measured": ["Measured on AgBiSeO (P4/nmm): band gap 0.95 eV (powder, diffuse reflectance)."], "structure": {"cell": {"a": 5.642, "b": 9.696, "c": 5.618}, "sites": [["Ag", "4a", 0.1831, 0.0144, 0], ["Bi", "4a", 0.0019, 0.3726, 0.2218], ["O", "4a", 0.2487, 0.5001, 0.9624], ["Se", "4a", 0.0004, 0.7953, 0.205]], "relaxed_in": "r²SCAN", "starting_structure": "a calculated one from the Open Quantum Materials Database"}, "ground_state": {"method": "r²SCAN", "program": "dft", "energy_above_hull_meV_per_atom": 0, "band_gap_eV": 1.04, "band_gap_with_spin_orbit_eV": 0.78, "magnetic_order": "none"}, "notes_on_the_results": {"notes": ["The remaining notes are on the crystal's structure and ground state.", "The crystal's relaxation began in space group P2_1 with 16 atoms in the primitive cell, and ended within 0.03 Å of the higher symmetry of space group Pca2_1."]}, "run_times": {"this_property": ["HSE06 single point with band energies, 2 runs (16 atoms): 41 s (18 k-points, bands at 2 k-points) and 2.1 min (75 k-points, bands at 9 k-points) on 16 vCPUs (Intel Xeon).", "HSE06+SOC single point with band energies (16 atoms, 18 k-points, bands at 2 k-points): 4.8 min on 32 vCPUs (Intel Xeon).", "Together these used 3.3 vCPU-hours."]}}